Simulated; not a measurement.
{"formula": "AuCH5SBr3", "space_group": "P1", "property": "orbital make-up of the electronic states", "method": {"name": "r²SCAN+rVV10, with Löwdin's projections of the states", "program": "our DFT code", "known_error": "In our tests on 61 crystals, our DFT code and VASP agreed within 0.05 eV on a centre and 1 point on a share nine times in ten, but another choice of orbitals often changes a share by 10 to 60% of itself, and typically moves a centre by 0.1 eV, or by 0.3 for an early metal's d and 0.7 for a metal's p."}, "notes": ["Our DFT code projects the states on free atoms' orbitals, made orthogonal by Löwdin's method, and our own script averages over energy, so counts and shares are approximate.", "A shell's centre is the mean energy of the middle 80% of its filled states, over all its element's atoms, and its marks are the means around their 10% and 90% points. Its count includes its share of the bonds, so a formally empty shell has one too.", "Energies are from the Fermi level, and states are counted down to −12 eV, or −17 for C 2p, S 3p and Br 4p. A shell may have gaps between its marks, so its centre is a mean and needn't be a level. Weight in a distant band can pull a mark far out, and the centre too.", "Densities of states are of both spins, and are converged to about 5%, except beside narrow peaks and in dips. Those at the Fermi level are averaged over about 0.1 eV, so beside a steep edge they take in its tail.", "The rest of the states lies in shells that aren't named, such as most elements' outer s, or in no orbital, as between the atoms. Most metals' empty p shells aren't projected on, so their neighbours' counts and shares take in part of that weight.", "These states are calculated without spin–orbit coupling, which would split Au 5d and Br 4p."], "caution": "The crystal's structure or ground state is in some doubt; see the notes after the results.", "structure": {"cell": {"a": 5.328, "b": 8.065, "c": 8.595, "alpha": 87.66, "beta": 95.49, "gamma": 96.76}, "sites": [["Au", "1a", 0, 0, 0], ["Au", "1a", -0.0099, 0.512, 0.5033], ["C", "1a", 0.3631, 0.0668, 0.4696], ["C", "1a", 0.5877, 0.5203, 0.9227], ["H", "1a", 0.214, -0.0239, 0.4181], ["H", "1a", 0.3072, 0.1225, 0.5721], ["H", "1a", 0.2198, 0.5713, 0.0529], ["H", "1a", 0.4864, 0.4638, 0.8187], ["H", "1a", 0.5279, 0.8535, 0.6369], ["H", "1a", 0.4221, 0.1611, 0.3825], ["H", "1a", 0.6197, 0.6555, 0.9104], ["H", "1a", 0.5309, 0.5588, 0.1929], ["H", "1a", 0.7637, 0.4654, 0.9516], ["H", "1a", 0.7703, 0.0643, 0.6263], ["S", "1a", 0.3963, 0.4613, 0.0812], ["S", "1a", 0.6322, 0.9534, 0.5231], ["Br", "1a", -0.0146, 0.7685, 0.1941], ["Br", "1a", 0.0717, 0.7224, 0.7077], ["Br", "1a", 0.5001, 0.999, 0.9995], ["Br", "1a", 0.4901, 0.514, 0.5004], ["Br", "1a", 0.9102, 0.3, 0.3009], ["Br", "1a", 1.0115, 0.2296, 0.8023]], "relaxed_in": "r²SCAN+rVV10", "starting_structure": "a calculated one from the Alexandria database"}, "values": {"filled_shells": {"Au 5d": {"electrons_per_atom": 9.4, "centre_eV": -3.73, "lower_mark_eV": -5.4, "upper_mark_eV": -1.7}, "C 2p": {"electrons_per_atom": 3.3, "centre_eV": -6.09, "lower_mark_eV": null, "upper_mark_eV": -4.3}, "H 1s": {"electrons_per_atom": 0.6, "centre_eV": -6.34, "lower_mark_eV": -8.1, "upper_mark_eV": -4.4}, "S 3p": {"electrons_per_atom": 3.8, "centre_eV": null, "lower_mark_eV": null, "upper_mark_eV": -3.5}, "Br 4p": {"electrons_per_atom": 5.4, "centre_eV": -2.5, "lower_mark_eV": -5.2, "upper_mark_eV": -1.3}}, "states_at_the_fermi_level_per_eV_per_atom": 0.045, "mean_states_per_eV_per_atom_in_ranges_from_the_fermi_level": {"−1.5 to 0 eV": 0.25, "−0.3 to 0 eV": 0.045, "0 to 0.3 eV": 0.047, "0 to 1.5 eV": 0.061}, "shares_at_the_fermi_level_percent": {"Br 4p": 61, "Au 5d": 31, "the rest": 8}, "states_at_the_fermi_level_per_eV_per_atom_of_its_element": {"Au 5d": 0.15, "C 2p": 0.0, "H 1s": 0.0, "S 3p": 0.001, "Br 4p": 0.099}}, "ground_state": {"method": "r²SCAN+rVV10", "program": "our DFT code", "energy_above_hull_meV_per_atom": 0, "magnetic_order": "none"}, "notes_on_the_results": {"notes": ["Part of S 3p lies far down, among the s bands, which pull its lower mark down to −9.1 eV, and can pull its centre too, which comes out at −6.17 eV, so neither is given as a value.", "Part of C 2p lies far down, among the s bands, which pull its lower mark down to −7.7 eV, so that isn't given as a value.", "Within 1.5 eV of the Fermi level the density of states, per eV and atom and averaged over about 0.1 eV, is highest (1.18) at the lower end of that range. Within 1.5 eV of the Fermi level it is lowest (0.000) at the upper end of that range.", "The remaining notes are on the crystal's structure and ground state.", "The crystal's relaxation moved far from the starting structure.", "The ground state's Fermi level lies about 1.2 eV below a gap of about 1.1 eV, with 2 holes between them for every 22 atoms."]}, "run_times": {"this_property": ["Our DFT code, r²SCAN+rVV10 single point with density of states (22 atoms, 140 k-points, 832-point k-mesh for the density of states): 3.5 min on 16 vCPUs (Intel Xeon)."]}}